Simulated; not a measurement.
{"formula": "Pb3TeSe2", "space_group": "C2/c", "property": "relaxed structure and formation energy", "method": {"name": "r²SCAN+rVV10", "program": "dft"}, "notes": ["A learned potential took the relaxation's first steps, and DFT finished it. No distortion of lower symmetry was looked for, except any that an order of spins or orbitals brings, so the crystal may be unstable against one.", "The hull is built from a list of measured and predicted phases of these elements, in the same method. Most of those were relaxed by a learned potential and then loosely by DFT, which in a few left the potential's cell as it was.", "Without spin–orbit coupling, which lowers free atoms of Tl, Pb, Bi and Po, the cohesive energy is too high.", "A label such as Pb1 counts that element's sites, in the structure's order.", "The formation energy is relative to fcc Pb, trigonal Te and trigonal Se.", "Our list of phases has no other structure of this formula, so none was compared.", "Without spin–orbit coupling, the gap in r²SCAN+rVV10 of a compound of Pb, Bi or Po can be far wider than the real one, as it is in PbTe and Bi₂Te₃.", "With spin–orbit coupling a gap in r²SCAN+rVV10 is usually too narrow, so it needn't be nearer the real one than the gap without."], "caution": "Some of these results are doubtful; see the notes after them.", "structure": {"cell": {"a": 7.653, "b": 13.313, "c": 7.665, "beta": 109.5}, "sites": [["Pb", "4c", 0.25, 0.25, 0], ["Pb", "8f", 0.2342, 0.0889, 0.5001], ["Te", "4e", 0, 0.5781, 0.25], ["Se", "4e", 0, 0.2562, 0.25], ["Se", "4e", 0, 0.9149, 0.25]], "relaxed_in": "r²SCAN+rVV10", "before_relaxation": {"source": "a calculated one from the Alexandria database", "space_group": "C2/c", "cell": {"a": 7.734, "b": 13.438, "c": 7.746, "beta": 109.47}, "sites": [["Pb", "4c", 0.25, 0.25, 0], ["Pb", "8f", 0.2345, 0.0889, 0.4994], ["Te", "4e", 0, 0.5782, 0.25], ["Se", "4e", 0, 0.2558, 0.25], ["Se", "4e", 0, 0.9152, 0.25]]}}, "values": {"formation_energy_eV_per_atom": -0.594, "energy_above_hull_meV_per_atom": 16, "cohesive_energy_eV_per_atom": 3.46, "band_gap_eV": 0.68, "gap_is_direct": false, "least_direct_gap_eV": 0.7, "density_g_per_cm3": 8.18, "volume_Å3_per_atom": 30.67, "magnetic_order": "none", "formation_energy_with_spin_orbit_eV_per_atom": -0.493, "band_gap_with_spin_orbit_eV": 0.0, "states_at_fermi_level_with_spin_orbit_per_eV_per_atom": null, "dimensions_of_bonding": 3, "is_polar": false, "nearest_neighbours_Å": {"Pb–Se": 3.03, "Pb–Te": 3.18}, "neighbours": {"Pb1": "4 Se (2 at 3.12 and 2 at 3.13 Å) and 2 Te at 3.18 Å [PbSe₄Te₂ octahedron]", "Pb2": "4 Se at 3.03 to 3.16 Å and 2 Te at 3.19 and 3.23 Å [PbSe₄Te₂ octahedron, angles 86 to 94°]", "Te": "6 Pb (2 at 3.18, 2 at 3.19 and 2 at 3.23 Å)", "Se1": "6 Pb (2 at 3.08, 2 at 3.09 and 2 at 3.13 Å)", "Se2": "6 Pb (2 at 3.03, 2 at 3.12 and 2 at 3.16 Å)"}, "lowest_mixture_of_other_formulas": [{"formula": "PbSe", "space_group": "Fm-3m", "share_of_atoms": 0.667, "formation_energy_eV_per_atom": -0.669, "structure_is_from": "the Materials Project"}, {"formula": "PbTe", "space_group": "Fm-3m", "share_of_atoms": 0.333, "formation_energy_eV_per_atom": -0.489, "structure_is_from": "the Materials Project"}], "energy_above_that_mixture_meV_per_atom": 16}, "notes_on_the_results": {"notes": ["The values with spin–orbit coupling rest on a further run, with no atom moved. All the others leave it out. In our tests on four compounds of Pb, formation energies lay 0.12 eV per atom below measured enthalpies on average without the coupling, and 0.03 below with it. Its states at the Fermi level have no value with spin–orbit coupling, since the mesh of k-points doesn't resolve so few.", "With a gap as narrow as this crystal's, r²SCAN+rVV10 can put the wrong valley lowest, as it does in Ge.", "Through its 2 Te and 4 Se, each Pb shares edges with 12 Pb, and corners with 6 Pb (Pb–Se/Te–Pb 175 to 178°).", "The relaxed crystal is itself among the listed phases, one from Alexandria.", "No moments survive from a start with parallel spins.", "The band gap is indirect, from the zone-boundary point k = (0, 1, 0) to the zone-boundary point k = (0.5, 0.5, −0.5). The least direct gap lies at the zone-boundary point k = (0.5, 0.5, −0.5). Here k is in the reciprocal axes of the conventional cell.", "With spin–orbit coupling any gap is at most 0.04 eV."], "on_the_method": {"known_error": "On compounds with a large volume per atom in our tests, it missed measured formation enthalpies by 0.06 eV per atom and volumes by 1.7% on average. Its competing phases and elements may have used any of our builds. Put on one zero, their energies agreed within 0.13 meV per atom in nine of ten, but about one magnetic run in fifty ended in another state."}}, "run_times": {"relaxation_and_ground_state": ["The learned potential PET-MAD, first guess at the structure, which DFT may not use (12 atoms): 12 s on 4 vCPUs (Intel Xeon).", "r²SCAN+rVV10 single point, 2 runs (12 atoms): 15 s (36 k-points) and 22 s (3×3×3 k-mesh, spin-polarised) on 4 vCPUs (Intel Xeon).", "r²SCAN+rVV10 single point (12 atoms, 5×5×5 k-mesh): 11 s on 16 vCPUs (Intel Xeon).", "r²SCAN+rVV10 relaxation (12 atoms, 60 k-points, 6 steps): 30 s on 16 vCPUs (Intel Xeon).", "r²SCAN+rVV10 single point with band energies, 2 runs (12 atoms, 4×4×4 k-mesh): 5 s (bands at 28 k-points) and 9 s (bands at 94 k-points) on 16 vCPUs (AMD EPYC).", "r²SCAN+rVV10+SOC single point with band energies (12 atoms, 36 k-points, bands at 8 k-points): 19 s on 16 vCPUs (Intel Xeon).", "r²SCAN+rVV10+SOC single point with density of states (12 atoms, 4×4×4 k-mesh, 8×8×8 k-mesh for the density of states): 6.0 min on 16 vCPUs (Intel Xeon).", "Together these used 2.0 vCPU-hours."]}}